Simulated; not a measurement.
{"formula": "Ba2MoO5", "space_group": "Pna2_1", "property": "vacancy", "of": {"defect": "Mo vacancy", "charge": 0}, "method": {"name": "r²SCAN supercell, relaxed in a fixed cell", "program": "dft", "known_error": "In 25 pure metals the vacancy's energy was 0.3 eV from the measured one on average and up to 1.1 eV off, and five vacancies other than O's in compounds with a gap were 0.2 to 1.1 eV too low; no alloy or metallic compound was checked, and of magnetic compounds only two oxides, whose O vacancies were 0.3 and 0.9 eV too high."}, "notes": ["It is in a supercell of 128 atoms that repeats every 13.6 Å.", "In the compound the chemical potential of Mo is at most its element's, and wherever it is lower, the vacancy costs less by as much.", "Only the neutral defect was calculated, though in a crystal with a gap a charged one may cost less.", "The remaining notes are on the crystal's structure and ground state.", "In a wide-gap oxide of Ti, V, Nb, Ta, Mo or W, the gap in r²SCAN is typically 0 to 15% below the measured edge of absorption, by our tests."], "values": {"formation_energy_with_its_atom_put_in_its_element_eV": 12.54, "the_same_with_no_atom_moved_eV": 17.47, "element_as": "bcc Mo (space group Im-3m)", "change_of_net_moment_muB": null}, "structure": {"cell": {"a": 7.474, "b": 11.373, "c": 5.825}, "sites": [["Ba", "4a", 0.0228, 0.2123, 0.0045], ["Ba", "4a", 0.1898, 0.4158, 0.5], ["Mo", "4a", 0.1894, 0.0692, 0.5054], ["O", "4a", 0.0138, 0.0029, 0.7158], ["O", "4a", 0.0354, 0.1958, 0.4754], ["O", "4a", 0.1638, 0.6192, 0.2282], ["O", "4a", 0.182, 0.6138, 0.7467], ["O", "4a", 0.2249, 0.4101, 0.9716]], "relaxed_in": "r²SCAN", "starting_structure": "a guess, made by putting other elements into another crystal's structure, and relaxing or resizing it with learned potentials"}, "ground_state": {"method": "r²SCAN", "program": "dft", "energy_above_hull_meV_per_atom": 0, "magnetic_order": "none"}, "notes_on_the_results": {"notes": ["Relaxing moves the nearest atoms: 5 O by between 1.15 Å inwards and 0.48 Å outwards. That counts only the distance from the site, and the whole move is up to 1.79 Å. The distances that shorten by 0.4 Å or more, to under 3.6 Å, are 1 Mo–O from 2.41 to 1.90 Å, 1 O–O from 2.83 to 1.39 Å, 1 O–O from 2.68 to 1.41 Å, 1 O–O from 2.67 to 1.52 Å, 2 Ba–O from 4.90 to 3.54 Å, 1 Ba–O from 5.06 to 3.54 Å and 5 more, which may include new bonds.", "It has no moment. A state with another net moment lies within 0.04 eV of this one, so its moment is unsure. The crystal's gap in r²SCAN is 3.15 eV, and the vacancy leaves 2.0 electrons in it, about 0.4 eV above the valence band. Further filled levels lie up to about 0.1 eV above the valence band.", "A learned potential (PET-OMat) gave DFT its first guess. It also pushed the atoms around this vacancy to look for other minima, and the lowest that it reached in that way led DFT to a higher form. Ten further starting structures for DFT had a new bond or two between the vacancy's anions, or one anion moved into the empty site. One of the first kind gave the lowest form. The lowest form with a new pair of O that had no moment was also relaxed with spin started on those atoms. As that spin died, it was relaxed again with its net moment held at first. That gave no clearly lower form. Also relaxed: the same site from a starting structure with spin on its paired O, 0.04 eV higher (its largest move is O's 1.17 Å, its shortest new contact is O–O at 1.33 Å and its highest filled level lies about 0.8 eV above the valence band); the same site from a pushed guess, 0.19 eV higher (its largest move is O's 1.54 Å and its shortest new contact is O–O at 1.34 Å); the same site from the undistorted crystal, 0.26 eV higher (its largest move is O's 2.15 Å, its shortest new contact is O–O at 1.33 Å and its highest filled level lies about 1.0 eV above the valence band); the same site from a starting structure with an anion in the empty site, 0.68 eV higher; the same site from a starting structure with an anion in the empty site, 0.74 eV higher; the same site from a starting structure with bonded anions, 0.79 eV higher; the same site from a starting structure with an anion in the empty site, 1.01 eV higher; the same site from a starting structure with bonded anions, 1.09 eV higher; the same site from a starting structure with bonded anions, 1.28 eV higher; the same site from a starting structure with bonded anions, 1.37 eV higher."]}, "run_times": {"this_property": ["The learned potential PET-OMat, relaxations of a supercell with a vacancy (127 atoms, 1 defect position): 3.5 min on 16 vCPUs (Intel Xeon).", "r²SCAN relaxation in a fixed cell, 19 runs (4 k-points): from 78 s (127 atoms, 13 steps) to 17 min (127 atoms, 39 steps) on 16 vCPUs, summing to 97 min.", "r²SCAN single point, 26 runs (127 atoms): from 46 s to 3.5 min (both of those: 4 k-points, spin-polarised) on 16 vCPUs, summing to 47 min.", "r²SCAN single point, 2 runs (32 atoms): 19 s (16 k-points) and 28 s (32 k-points) on 4 vCPUs (Intel Xeon).", "r²SCAN relaxation in a fixed cell, 4 runs (127 atoms, 4 k-points, spin-polarised): from 3.1 min (2 steps) to 23 min (20 steps) on 16 vCPUs (Intel Xeon), summing to 35 min.", "r²SCAN single point, 5 runs (127 atoms, 4 k-points, spin-polarised): 5.3 to 8.0 min each on 4 vCPUs (Intel Xeon), summing to 35 min.", "r²SCAN single point (127 atoms, 2×2×2 k-mesh, spin-polarised): 5.2 min on 16 vCPUs (Intel Xeon).", "Together these used 52 vCPU-hours.", "Its runs, timed or not, include those on the perfect crystal, but not any shared ones behind its element's energy."]}}